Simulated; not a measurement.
{"formula": "Sr2YCu2FeO7", "space_group": "Ima2", "property": "piezoelectric response", "method": {"name": "r²SCAN+U (U = 2.5 eV on Fe), from the Berry phases and stresses of strained cells, the Born charges and the vibrations at Γ, at 0 K, with those charges from Berry phases, and with the electronic permittivity in HSE06, in its magnetic order", "program": "dft", "known_error": "In our tests of r²SCAN on three crystals like wurtzite, d₃₃ was 2 to 20% from the measured one, and a soft crystal's coefficients, or those whose electrons' and atoms' parts largely cancel, can be much further off; none of those tests was on a magnet."}, "notes": ["Perturbation theory here doesn't take r²SCAN with spin, so the electronic permittivity, on which k² and g rest in part, is HSE06's. In our tests HSE06's electronic permittivity was 5% below the measured one in MnO, and 7 to 25% below PBEsol+U's in four oxides.", "The coefficients are the independent ones of one domain, in Voigt's notation, with x along a and y in the plane of a and b. e is for a held strain, and d for a free crystal. Both change sign in the inverted crystal.", "The remaining notes are on the crystal's structure and ground state.", "r²SCAN binds monovalent Cu in oxides too weakly against divalent Cu and the metal, by about 0.1 eV for each Cu atom in our test against measurement. So it makes Cu₂O unstable against CuO and Cu, though the real one is stable.", "r²SCAN+U can choose the wrong magnetic order, or give one to a crystal that really has none."], "caution": "The crystal's structure or ground state is in some doubt; see the notes after the results.", "structure": {"cell": {"a": 22.99, "b": 5.452, "c": 5.377}, "sites": [["Sr", "8c", 0.1499, 0.0134, 0], ["Y", "4a", 0, 0, 0.0032], ["Cu", "8c", 0.0713, 0.5004, 0.0035], ["Fe", "4b", 0.25, 0.5669, 0.9555], ["O", "4b", 0.25, 0.6138, 0.6028], ["O", "8c", 0.0615, 0.2471, 0.251], ["O", "8c", 0.0644, 0.748, 0.2558], ["O", "8c", 0.1743, 0.0394, 0.5213]], "relaxed_in": "r²SCAN+U (U = 2.5 eV on Fe)", "starting_structure": "a calculated one from the Materials Project"}, "values": {"largest_longitudinal_e_C_per_m2": 0.6, "largest_longitudinal_d_pC_per_N": 2.9, "largest_shear_d_pC_per_N": 4.7, "size_of_hydrostatic_d_pC_per_N": 0.8, "largest_longitudinal_g_mV_m_per_N": 19.2, "largest_thickness_coupling_k2_percent": 0.9, "largest_shear_thickness_coupling_k2_percent": 1.0, "largest_clamped_film_e31f_C_per_m2": 0.39, "largest_harvesting_figure_GPa": 1.0, "e_C_per_m2": {"e15": 0.16, "e24": 0.01, "e31": 0.23, "e32": -0.12, "e33": -0.6}, "d_pC_per_N": {"d15": 3.2, "d24": 0.1, "d31": 2.4, "d32": -0.2, "d33": -2.9}, "elastic_constants_GPa": {"C11": 190, "C12": 76.1, "C13": 70.8, "C22": 236, "C23": 85.4, "C33": 260, "C44": 69.0, "C55": 51.0, "C66": 53.1}}, "ground_state": {"method": "r²SCAN+U", "program": "dft", "energy_above_hull_meV_per_atom": 7, "magnetic_order": "antiferromagnetic"}, "notes_on_the_results": {"notes": ["The longitudinal e is largest in size along c, at −0.60 C/m². Of that, +0.23 comes from the electrons with the atoms held, and −0.83 from the atoms' shifts.", "A plate's most nearly longitudinal thickness vibration has a coupling k² of up to 0.9%, with the plate's normal along c. Along it, the static permittivity with the cell held is 16.7, and the stiffness against stretching is 260 GPa. A shear thickness vibration's k² is up to 1.0%, with the normal along (x, y, z) = (0.58, 0.00, 0.82). Its motion is along (x, y, z) = (0.90, 0.00, −0.43), with an e of 0.31 C/m² in size and a stiffness at zero field of 69.8 GPa. The static permittivity along that normal is 15.6.", "In a film that its substrate holds in the plane, the transverse coefficient e₃₁,f, which is the charge on its faces for a stretch in the plane, is up to 0.39 C/m² in size, with the film's normal along c. With that normal, e₃₁,f is +0.39 C/m² for a stretch along (x, y, z) = (1.00, 0.00, 0.00), against +0.07 for one across that. Of the +0.39, −0.18 comes from the electrons with the atoms held, and +0.57 from the atoms' shifts, to which the vibration at 112 cm⁻¹ (53% Sr, 22% Fe and 20% O, by kinetic energy) gives +0.31. The harvesting figure e₃₁,f²/ε is up to 1.0 GPa, with the normal along c, where the film's relative permittivity is 16.8.", "In size, the largest longitudinal d is 2.9 pC/N, along c. The largest voltage coefficient g of a plate with electrodes on its faces, which is d over the free crystal's permittivity, both along its normal, is 19.2 mV m/N, along c. The largest shear coefficient of any cut is 4.7 pC/N in size, with the field along (x, y, z) = (0.52, 0.00, 0.85), and the shear in a plane that contains the field. The hydrostatic coefficient, which is the polarisation that an equal pressure on all sides gives, is 0.8 pC/N in size. For a field along the polar axis, in whichever sense gives the larger result, the least of the three principal strain coefficients is −2.4 pC/N.", "For comparison, the crystal was relaxed again and calculated wholly in PBEsol, with a U of 7 eV on Cu and 3.5 eV on Fe. Its volume there is 0.8% smaller. Its gap on the k-mesh is then 0.91 eV. That gives a largest longitudinal e of 0.93 C/m² and d of 4.1 pC/N. That relaxation, and any run in PBEsol with phonons or Berry phases, count in this record's times, but not in its values.", "The remaining notes are on the crystal's structure and ground state.", "Learned potentials relaxed some other structures of this formula and put them higher, and DFT didn't calculate them, so one may still be lower.", "The crystal has moments on Cu, which has no U, and in our tests on such compounds the gap in r²SCAN+U was typically a third of HSE06's."]}, "run_times": {"this_property": ["r²SCAN+U finite-difference Γ-point phonons with their ground state (26 atoms, 64 k-points, spin-polarised): 25 min on 16 vCPUs (Intel Xeon).", "r²SCAN+U single point with Berry-phase polarisation, 49 runs (26 atoms, spin-polarised): from 72 s to 11 min (both of those: 7×7×7 k-mesh) on 16 vCPUs, summing to 2.8 h.", "HSE06 single point (26 atoms, 25 k-points, spin-polarised): 77 s on 16 vCPUs (AMD EPYC).", "HSE06 DFPT permittivity and Born charges with their ground state (26 atoms, 25 k-points, further k-points of its own for the field's response, spin-polarised): 9.0 min on 32 vCPUs (AMD EPYC).", "PBEsol+U single point, 2 runs (26 atoms, 25 k-points, spin-polarised): 20 to 22 s each on 4 vCPUs (AMD EPYC).", "PBEsol+U single point, 2 runs (26 atoms, spin-polarised): 45 s (147 k-points) and 80 s (192 k-points) on 16 vCPUs (Intel Xeon).", "PBEsol+U search for the lowest filling of the orbitals (26 atoms, 9 k-points, spin-polarised, light settings): 18 s on 4 vCPUs (AMD EPYC).", "PBEsol+U relaxation (26 atoms, 64 k-points, spin-polarised, 8 steps): 50 s on 16 vCPUs (Intel Xeon).", "PBEsol+U single point with band energies, 3 runs (26 atoms, 147 k-points, spin-polarised): from 91 s (bands at 45 k-points) to 3.6 min (bands at 155 k-points) on 16 vCPUs (Intel Xeon), summing to 7.1 min.", "PBEsol+U DFPT Γ-point phonons, permittivity and Born charges with their ground state (26 atoms, 64 k-points, further k-points of its own for the field's response, spin-polarised): 20 min on 16 vCPUs (Intel Xeon).", "PBEsol+U single point with Berry-phase polarisation, 7 runs (26 atoms, 9×9×9 k-mesh, spin-polarised): 3.9 to 14 min each on 16 vCPUs (Intel Xeon), summing to 61 min.", "Together these used 82 vCPU-hours."]}}